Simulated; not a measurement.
{"formula": "Ba3ZrTi2O9", "space_group": "P-3m1", "property": "spin–orbit splittings at the band edges", "method": {"name": "r²SCAN with spin–orbit coupling", "program": "dft", "known_error": "In our tests on 11 semiconductors with no atom heavier than tellurium, r²SCAN's split-off energies were typically 5% under the measured ones (in Carrier and Wei, arXiv:cond-mat/0403409), while its gaps are usually too narrow, and its spin splittings have had only one test against measurement (Sakano et al., arXiv:1205.3005)."}, "notes": ["The bands, and so the gap, were made self-consistent with spin–orbit coupling, with no atom moved.", "The crystal has an inversion, which with time reversal keeps every level twofold, so no band's spins are split.", "The remaining notes are on the crystal's structure and ground state.", "The gap in r²SCAN is typically 20 to 30% too narrow, by our tests."], "values": {"r²SCAN_gap_without_the_coupling_eV": 2.55, "r²SCAN_gap_with_the_coupling_eV": 2.53, "valence_top_at": "A", "conduction_bottom_at": "Γ", "valence_spin_splitting_meV": 0, "valence_spin_splitting_coefficient_α_eV_Å": 0, "conduction_spin_splitting_meV": 0, "conduction_spin_splitting_coefficient_α_eV_Å": 0}, "structure": {"cell": {"a": 5.742, "c": 7.042}, "sites": [["Ba", "1a", 0, 0, 0], ["Ba", "2d", "1/3", "2/3", 0.3275], ["Zr", "1b", 0, 0, 0.5], ["Ti", "2d", "1/3", "2/3", 0.8375], ["O", "3e", 0.5, 0, 0], ["O", "6i", 0.1719, 0.8281, 0.674]], "relaxed_in": "r²SCAN", "starting_structure": "a calculated one from the Alexandria database"}, "ground_state": {"method": "r²SCAN", "program": "dft", "energy_above_hull_meV_per_atom": 6, "magnetic_order": "none"}, "notes_on_the_results": {"notes": ["Without the coupling, the valence edge at A has three levels within 6.4 meV. With it, the second pair of levels there lies 4.3 meV lower than the first, and the third 21 meV lower. The closest fit to one threefold level has a split-off energy of 18 meV. That doesn't count as a value, since unrelated levels can fit so small an energy by chance.", "Without the coupling, the conduction edge at Γ has three levels within 1.0 meV. With it, the second pair of levels there lies under 1 meV higher than the first, and the third 36 meV higher. The closest fit to one threefold level has a split-off energy of 35 meV, with the reverse of the coupling's sign in p orbitals. That doesn't count as a value, since unrelated levels can fit so small an energy by chance."]}, "run_times": {"this_property": ["r²SCAN+SOC single point with band energies (15 atoms, 4×4×4 k-mesh, with a search for the band edges over many further k-points): 14 s on 16 vCPUs (AMD EPYC)."]}}